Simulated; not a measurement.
{"formula": "SrLa2Bi9", "space_group": "P4/mmm", "property": "plasma frequency and Fermi velocity", "method": {"name": "r²SCAN+rVV10", "program": "The DFT code and BoltzTraP2 26.3.1", "known_error": "In our tests on 28 metals, its plasma frequencies missed the measured ones by 13% in the median and were mostly too high, most of all in the magnets Fe and FeSn, at 1.7 and 2.6 times the measured."}, "notes": ["BoltzTraP2 interpolated the bands from 13536 irreducible k-points. The sums over the Fermi surface are at 300 K, without spin–orbit coupling. The plasma frequency is Drude's, unscreened. All electrons are taken to have one mean free path λ, which isn't calculated. Correlations that make electrons heavier are left out."], "caution": "The crystal's structure or ground state is in some doubt; see the notes after the results.", "values": {"plasma_frequency_eV": 5.44, "rms_fermi_velocity_1e5_m_per_s": 8.06, "resistivity_times_mean_free_path_1e-16_ohm_m2": 14.5, "lowest_plasma_frequency_eV": 4.72, "highest_plasma_frequency_eV": 5.76, "resistivity_times_mean_free_path_along_best_axis_1e-16_ohm_m2": 13.2, "resistivity_times_mean_free_path_along_worst_axis_1e-16_ohm_m2": 17.7}, "structure": {"cell": {"a": 4.971, "c": 15.096}, "sites": [["Sr", "1a", 0, 0, 0], ["La", "2g", 0, 0, 0.3369], ["Bi", "1c", 0.5, 0.5, 0], ["Bi", "2e", 0, 0.5, 0.5], ["Bi", "2h", 0.5, 0.5, 0.3334], ["Bi", "4i", 0, 0.5, 0.1689]], "relaxed_in": "r²SCAN+rVV10", "starting_structure": "a calculated one from the Alexandria database"}, "ground_state": {"method": "r²SCAN+rVV10", "program": "dft", "energy_above_hull_meV_per_atom": 27, "magnetic_order": "none"}, "notes_on_the_results": {"notes": ["The plasma frequency is 5.76 eV in the ab plane and 4.72 along c, with a root mean square of 5.44. On their own k-mesh, these sums have 0.54 states per eV and atom at the Fermi level.", "The resistivity times λ is 13.2 × 10⁻¹⁶ Ω m² in the ab plane and 17.7 along c, with a harmonic mean of 14.5.", "The remaining notes are on the crystal's structure and ground state.", "Spin–orbit coupling takes the ground state's density of states at the Fermi level from 0.55 to 0.71 per eV per atom. So large a change may come from a sharp peak, and is then unreliable."]}, "run_times": {"this_property": ["r²SCAN+rVV10 single point with band energies, 26 runs (12 atoms, 128 k-points): from 9 s (bands at 30 k-points) to 1.8 min (bands at 1,692 k-points) on 16 vCPUs (AMD EPYC), summing to 28 min.", "BoltzTraP2, band interpolation and Boltzmann transport, 6 runs (12 atoms): from 8 s (7 bands, 30 irreducible k-points) to 73 s (10 bands, 2,464 irreducible k-points) on 4 vCPUs (AMD EPYC), summing to 2.3 min.", "BoltzTraP2, band interpolation and Boltzmann transport, 2 runs (12 atoms, 10 bands): 4.0 min (6,561 irreducible k-points) and 18 min (13,536 irreducible k-points) on 32 vCPUs (AMD EPYC).", "Together these used 19 vCPU-hours."]}}